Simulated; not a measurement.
{"formula": "Cu2Ag2Au3", "space_group": "Cmmm", "property": "Mössbauer parameters", "of": {"nucleus": "197Au"}, "method": {"name": "r²SCAN", "program": "dft", "known_error": "Those of linear gold(I) were 11 to 38% too small, and those of square-planar gold(III) up to 1.9 mm/s off, most of all where the measured one is near zero."}, "notes": ["Spin–orbit coupling is left out, which can move the gradients at and beside Au. In our tests it moved some heavy elements' by next to nothing, and Bi's in Bi₂Se₃ by over half."], "values": {"sites": {"Au1": {"isomer_shift_mm_per_s": null, "quadrupole_splitting_mm_per_s": 0.71, "Vzz_1e21_V_per_m2": 6.57, "asymmetry": 0.27, "Vzz_axis": "along b"}, "Au2": {"isomer_shift_mm_per_s": null, "quadrupole_splitting_mm_per_s": 0.73, "Vzz_1e21_V_per_m2": 6.64, "asymmetry": 0.47, "Vzz_axis": "along b"}}}, "structure": {"cell": {"a": 2.863, "b": 27.69, "c": 2.827}, "sites": [["Cu", "4i", 0, 0.0648, 0], ["Ag", "4i", 0, 0.2065, 0], ["Au", "2c", 0.5, 0, 0.5], ["Au", "4j", 0, 0.3708, 0.5]], "relaxed_in": "r²SCAN", "starting_structure": "a calculated one from the Alexandria database"}, "ground_state": {"method": "r²SCAN", "program": "dft", "energy_above_hull_meV_per_atom": 40, "magnetic_order": "none"}, "notes_on_the_results": {"notes": ["The parameters are for atoms at rest. Velocities are for the γ ray of 77.3 keV. The splitting has the sign of eQVzz, for the ground level's tabulated quadrupole moment Q of +547 mb (Stone, IAEA, INDC(NDS)-0833, 2021). A site's number counts its element's sites in the structure's order.", "At Au1 the isomer shift comes out as +1.46 mm/s.", "At Au2 the isomer shift comes out as +1.17 mm/s.", "By Löwdin's projections in the DFT code, Au1's d orbitals hold 9.76 electrons, and dxy + dx²−y² − (dxz + dyz)/2 − dz² is −0.02, with z along the axis of Vzz; Au2's d orbitals hold 9.77 electrons, and dxy + dx²−y² − (dxz + dyz)/2 − dz² is −0.02, with z along the axis of Vzz. These counts move charge from anions to cations, so they compare only between sites with like neighbours, and to about 0.03 electron. A positive imbalance makes Vzz more positive, but uneven p orbitals, which aren't counted, often outweigh it.", "The isomer shift is against a source in Pt, from the density at the nucleus by a straight line that is fitted to the measured shifts of 12 sites. It misses those by nearly a fifth of their range, so the shift isn't given as a value."]}, "run_times": {"this_property": ["r²SCAN single point with electric field gradients (7 atoms, 3,360 k-points): 4.2 min on 4 vCPUs (Intel Xeon).", "r²SCAN single point with electric field gradients on a coarser k-mesh as a check (7 atoms, 1,824 k-points): 87 s on 4 vCPUs (Intel Xeon).", "r²SCAN single point (7 atoms, 784 k-points): 45 s on 4 vCPUs (AMD EPYC).", "Together these used 25 vCPU-minutes."]}}